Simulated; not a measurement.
{"capacitor": "A film of wurtzite Zn₀.₆₇Mg₀.₃₃O (0001), 8 cation planes thick, at the polar bulk's lattice, between Al-ended IrAl(001) electrodes", "model": "It's a periodic stack at 0 K, which starts as one domain with abrupt, coherent interfaces, though the search may move their outermost anions. One slab of the electrode joins the film's top to the next image's bottom, which shorts the capacitor. The cell's area is 81.7 Å², each plane has 9 of the film's cations, and the electrodes are strained onto it. The alloy is one ordered arrangement, with the same composition in every layer, and its rarer cations in zigzag chains of neighbours across the film, so its gap can differ from a random alloy's. Unless a change is named, the film starts stoichiometric, in whole bilayers. Polarisation is counted from the flat, layered form's, so it points to the metal-polar face.", "method": "Plane-wave PAW DFT in VASP 6.6.1 at 520 eV, with 3 irreducible k-points, Gaussian smearing of 0.15 eV and no spin. For each face the learned potential PET-MAD proposed structures, from a basin-hopping search of the registry and the outermost atoms' places, at one orientation of the electrode. Where it found several low ones, they were ranked by three DFT steps each, in a film of 6 cation planes whose middle was held as in the bulk. The whole stack's atoms and its third cell vector were then relaxed in r²SCAN+rVV10, with PET-MAD proposing the steps. Every other method is a single point on that structure. A barrier is the distance from the Fermi level to the film's band edge, extrapolated to its outermost cations along the straight line of the electrostatic potential at its middle's atoms, whose slope is the field. In a polar (001) fluorite that line is fitted with a tail from each face, which falls to 31% a plane, so its field is the one that the middle would have without the faces' distortions. r²SCAN+rVV10's edges are those of a crystal that repeats the film's middle, on a Γ-centred mesh and without spin–orbit coupling. Each other method's edges are those, moved by its difference from r²SCAN+rVV10 in the bulk. r²SCAN+rVV10, PBEsol, LDA and RPBE, whose gaps are too small, are each self-consistent in the whole stack. The values with HSE06's edges keep r²SCAN+rVV10's potential and Fermi level in the stack. The polarisation is the Berry phase of the crystal that repeats the middle, and the displacement field adds the electrons' response to the film's field, by PBEsol's optical permittivity. A layer's offset is null where it lacks a fifth or more of the bulk's anions. A contact is a pair within 1.2 times the sum of its covalent radii, and isn't a bond where anions lie between two metals.", "known_errors": "These ideal interfaces miss our marks against measured ones, which are rough, oxidised and full of defects. Our 52 barriers with HSE06's edges are a mean of 0.6 eV (28%) off, counting three that we couldn't calculate as wholly wrong, and their changes between electrodes 0.47 eV (94%), with 71% of signs right. In GaN the Fermi level always came out too near the valence band, by up to 1.2 eV. In our own tests, HSE06 in the whole stack differed from its edges alone by a mean of 0.15 eV, and by up to 0.7 (25%). An electrode twice as thick moved two stacks' barriers by up to 0.07 eV (3%), and Quantum ESPRESSO matched VASP's PBEsol barriers to a mean of 0.01 eV (under 1%). The barriers' changes on switching also miss our mark. Eight are a mean of 0.7 eV (130%) from measured ones, which is worse than guessing no change. SrRuO₃'s screening length on BaTiO₃ is 2.1 and 3.4 times two measured ones. An electrode twice as thick moved two stacks' changes by 0.05 eV (14 and 10%). Faces of nearly the same energy can have very different barriers, and the search can miss a lower one. Between HfO₂, Hf₀.₅Zr₀.₅O₂ and ZrO₂ on one electrode, beyond the usual shift between those films, 30% of the barriers differed by over 0.25 eV (14% of their mean), and the worst by 2.5 eV, which can reverse the change on switching. So such a difference may come from the face that was found, and not from the film or electrode.", "numerical_checks": "The relaxation took 13 DFT points, and left a largest force of 0.040 eV/Å. A single point with spin ended with no moment over 0.05 µB. A finer k-mesh moves PBEsol's barriers by up to 0.028 eV (1.8% of its gap), and the voltage across the film from 0.579 to 0.553 V (by 5%).", "doubts": ["The electrode is strained by up to 6.2%.", "Some of these results are doubtful; see the notes after them."], "the_film's_bulk": {"lattice": "stress-free", "atoms_in_its_cell": 12, "that_cell's_r²SCAN+rVV10_edges_A": [5.607, 5.609, 5.167], "angles_deg": [90.0, 90.0, 120.0], "gaps_eV": {"r²SCAN+rVV10": 2.15, "PBEsol": 1.62, "LDA": 1.66, "RPBE": 1.83, "HSE06": 3.45}, "the_polar_phase's_r²SCAN+rVV10_polarisation_across_the_film_uC_per_cm2": 82.8, "its_PBEsol_optical_permittivity": 4.1}, "the_electrodes": {"crystal": "CsCl-type IrAl", "face": "Al-ended IrAl(001)", "r²SCAN+rVV10_bulk_a_b_c_A": [2.99, 2.99, 2.99], "principal_strains_to_fit_the_film_percent": [-2.5, -6.2], "atomic_planes": 7, "atoms_in_its_first_plane": {"Al": 10}}, "on_switching": {"about": "The downward state is the upward one inverted. Each polarity has its own lowest interfaces, so these include any change in their bonding or registry, which a real electrode may not follow. The effective screening length is ε₀ times the barrier's change over the displacement field's, and is negative where that bonding outweighs the imperfect screening.", "either_electrode": {"electron_barrier_with_the_polarisation_pointing_away_less_towards_it_eV": {"r²SCAN+rVV10": -0.67, "PBEsol": -0.58, "LDA": -0.58, "RPBE": -0.58, "the_methods_agree_in_sign": "yes", "PBEsol_on_a_finer_k-mesh": -0.55}, "r²SCAN+rVV10_effective_screening_length_A": -0.034}}, "polarised_upwards": {"outcome": "It stays polar, with 102% of the bulk's polarisation across its middle.", "between_the_outermost_cation_planes_A": 18.17, "barriers_at_the_bottom_and_top_eV": {"HSE06's edges on r²SCAN+rVV10's line-up": {"for_electrons": [-0.44, 0.23], "for_holes": [3.88, 3.21]}, "r²SCAN+rVV10": {"for_electrons": [-0.83, -0.17], "for_holes": [2.96, 2.29]}, "PBEsol": {"for_electrons": [-0.97, -0.39], "for_holes": [2.57, 1.99]}, "LDA": {"for_electrons": [-0.97, -0.39], "for_holes": [2.61, 2.03]}, "RPBE": {"for_electrons": [-0.85, -0.27], "for_holes": [2.67, 2.08]}, "PBEsol_on_a_finer_k-mesh": {"for_electrons": [-0.94, -0.39], "for_holes": [2.54, 1.99]}}, "upward_field_in_the_film_MV_per_cm": {"r²SCAN+rVV10": 3.7, "PBEsol": 3.2, "LDA": 3.2, "RPBE": 3.2}, "r²SCAN+rVV10_in_the_middle": {"upward_polarisation_of_its_structure_at_no_field_uC_per_cm2": 84.5, "upward_displacement_field_uC_per_cm2": 85.9, "strain_across_the_film_percent": 0.3}, "r²SCAN+rVV10_cation_planes_from_the_bottom": {"height_A": [0.0, 2.58, 5.18, 7.77, 10.35, 12.93, 15.51, 18.17], "cations'_offset_above_their_layer's_anions_A": [0.67, 0.66, 0.64, 0.63, 0.61, 0.61, 0.61, 0.01], "that_offset_in_the_bulk_A": [0.61, 0.61, 0.61, 0.61, 0.61, 0.61, 0.61, 0.61], "states_at_the_Fermi_level_per_eV_and_cation": [0.0091, 0.0046, 0.0039, 0.0027, 0.0016, 0.0018, 0.0099, 0.046], "cations'_mean_Bader_charge_e": [1.28, 1.39, 1.4, 1.4, 1.4, 1.4, 1.29, 0.89]}, "r²SCAN+rVV10_interfaces": {"bottom": {"outermost_cations_to_the_electrode's_first_plane_A": 2.45, "that_plane's_buckling_A": 0.05, "outermost_non-metals'_heights_beyond_those_cations_A": {"O": [0.63, 0.64, 0.64, 0.65, 0.66, 0.68, 0.69, 0.7, 0.7]}, "contacts_from_the_film_to_the_electrode": [{"pair": "O–Al", "per_nm2": 11.0, "shortest_and_mean_A": [1.77, 1.79]}, {"pair": "Zn–Al", "per_nm2": 1.2, "shortest_and_mean_A": [2.53, 2.53]}, {"pair": "Mg–Al", "per_nm2": 7.3, "shortest_and_mean_A": [3.02, 3.08]}], "Bader_charge_of_the_electrode's_nearer_half_e_per_nm2": 7.55, "outermost_non-metals'_mean_Bader_charges_e": {"O": -1.54}, "search": "PET-MAD relaxed 192 structures, and DFT tried 4. In J/m² over the chosen one they had 0.00, 0.06, 0.10, 0.17 in r²SCAN+rVV10, roughly, and 0.00, 0.09, 0.09, 0.15 on PET-MAD."}, "top": {"outermost_cations_to_the_electrode's_first_plane_A": 2.68, "that_plane's_buckling_A": 0.29, "outermost_non-metals'_heights_beyond_those_cations_A": {"O": [-0.9, -0.76, -0.72, -0.66, -0.64, -0.59, 1.25, 1.44, 1.52]}, "contacts_from_the_film_to_the_electrode": [{"pair": "O–Al", "per_nm2": 7.3, "shortest_and_mean_A": [1.75, 1.81]}, {"pair": "Zn–Al", "per_nm2": 6.1, "shortest_and_mean_A": [2.54, 2.7]}, {"pair": "Mg–Al", "per_nm2": 3.7, "shortest_and_mean_A": [2.93, 3.02]}], "the_film_is_reconstructed_here": "Its last bilayer has flipped over, with O outside its cations, and its atoms under the outermost cations lie up to 0.5 Å from the bulk's sites.", "this_face_has_reacted": "The electrode took 3 of the film's O in each cell, against 9 of its cations in a plane.", "Bader_charge_of_the_electrode's_nearer_half_e_per_nm2": 3.8, "outermost_non-metals'_mean_Bader_charges_e": {"O": -1.49}, "search": "PET-MAD relaxed 192 structures, and DFT tried 4. In J/m² over the chosen one they had 0.00, 0.01, 0.03, 0.05 in r²SCAN+rVV10, roughly, and 0.00, 0.02, 0.04, 0.05 on PET-MAD."}}, "r²SCAN+rVV10_structure": {"formula": "Mg24O72Zn48Al40Ir30", "cell_A": [[5.607, 0.0, 0.0], [-2.804, 14.574, 0.0], [-0.904, 7.238, 32.802]], "only_these_atoms_are_printed": "those from 0.7 Å inside the outermost cations' planes to 3.7 Å outside", "atoms_x_y_z_A": "Al 1.58 6.18 -2.47; Al 4.38 0.35 -2.47; Al 1.58 0.30 -2.46; Al 4.38 6.09 -2.46; Al 1.58 3.22 -2.45; Al 1.64 9.09 -2.44; Al 4.41 3.21 -2.44; Al 1.62 12.02 -2.43; Al -1.19 11.93 -2.43; Al -1.17 8.99 -2.43; O 4.18 6.04 -0.70; O 4.21 0.35 -0.70; O 1.60 6.34 -0.69; O 1.58 0.16 -0.68; O 1.70 3.24 -0.66; O 1.78 9.33 -0.65; O -1.03 8.79 -0.64; O -1.10 11.74 -0.64; O 1.67 12.20 -0.63; Zn -0.27 3.17 -0.09; Zn 2.90 1.72 -0.08; Mg 2.76 4.82 -0.04; Zn 0.09 13.34 -0.04; Zn 2.92 7.75 -0.02; Mg 0.14 10.25 0.02; Zn 2.92 10.80 0.07; Mg 2.82 13.88 0.08; Zn 0.00 7.08 0.11; O 2.83 4.78 17.52; O 2.95 8.05 17.53; O 2.66 11.40 17.58; Zn 4.48 1.63 17.68; Zn 2.11 2.87 17.72; Mg -0.79 4.68 17.79; Zn 1.45 12.97 18.15; Zn 1.93 6.44 18.21; Mg -1.18 14.56 18.23; Mg 2.30 9.68 18.42; Zn -0.97 7.60 18.61; Zn -1.27 11.85 18.75; O 1.88 1.59 19.42; O 4.69 1.74 19.61; O -0.71 4.67 19.70; Al 3.29 1.65 20.66; Al 0.52 1.71 20.68; Al 0.65 7.64 20.81; Al 0.73 13.29 20.85; Al 0.69 10.47 20.86; Al -2.10 13.27 20.89; Al 3.57 7.63 20.92; Al 3.62 4.63 20.93; Al 0.57 4.66 20.93; Al 3.56 10.47 20.95"}}, "notes_on_the_results": {"doubts": ["In this stack, the top face reacted in the search and isn't abrupt, as the electrode took 3 of the film's O in each cell, against 9 of its cations in a plane.", "In this stack, in r²SCAN+rVV10 a band edge at a face is within 0.3 eV of the Fermi level or past it, so carriers may spill into the film and screen it more than they would with the true gap."]}, "run_times": ["r²SCAN+rVV10 relaxation of the film's bulk crystal in VASP (12 atoms): 1,563 s on 32 vCPUs (AMD EPYC).", "r²SCAN+rVV10, PBEsol, LDA, RPBE, TASK band edges of the film's bulk crystal in VASP (12 atoms): 233 s on 32 vCPUs (AMD EPYC).", "HSE06 band edges of the film's bulk crystal in VASP (12 atoms): 1,247 s on 32 vCPUs (AMD EPYC).", "r²SCAN+rVV10 Berry phases and PBEsol optical permittivity of the film's bulk crystal in VASP (12 atoms): 594 s on 32 vCPUs (AMD EPYC).", "r²SCAN+rVV10 relaxation of an electrode's bulk crystal in VASP (2 atoms): 121 s on 16 vCPUs (AMD EPYC).", "search for an interface's structure with the learned potential PET-MAD, 2 runs (142 atoms): 673 to 687 s each on 32 vCPUs (AMD EPYC).", "first relaxation of a capacitor with the learned potential PET-MAD, 8 runs (178 to 214 atoms): 20 to 26 s each on 8 vCPUs (AMD EPYC).", "r²SCAN+rVV10 relaxation of a capacitor in VASP, with steps from PET-MAD, 9 runs (178 to 214 atoms): 4,236 to 12,230 s each on 32 vCPUs (AMD EPYC, Intel Xeon).", "r²SCAN+rVV10 single point of a capacitor in VASP, with Bader charges by critic2 (214 atoms): 3,233 s on 32 vCPUs (AMD EPYC).", "PBEsol, LDA, RPBE single points of a capacitor in VASP (214 atoms): 4,070 s on 32 vCPUs (AMD EPYC).", "PBEsol single point of a capacitor in VASP (214 atoms): 2,954 s on 32 vCPUs (AMD EPYC).", "r²SCAN+rVV10 single point of a capacitor with spin in VASP (214 atoms): 4,745 s on 32 vCPUs (AMD EPYC).", "r²SCAN+rVV10 band edges and Berry phase of a crystal that repeats the film's middle in VASP (12 atoms): 111 s on 32 vCPUs (AMD EPYC)."]}